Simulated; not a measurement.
{"material": "amorphous Ag₂₂In₇Se₇₁", "nominal_atomic_percent": {"Ag": 22.0, "In": 7.0, "Se": 71.0}, "how_its_cells_were_made": "The learned potential PET-MAD-S 1.6 cooled 6 melts of about 100 atoms (starting temperature 800 to 900 K) at 6.4 to 6.9 K/ps, under 1 GPa and with its pressure corrected to DFT's, to 45% of their starting temperature, and then to 300 K in a few ps. VASP, in r²SCAN+rVV10 without spin, then relaxed each glass's atoms and volume at 0 K. The melts were cooled under a load, which was chosen to bring six trial glasses near their measured densities. So fast a quench leaves more disorder than a real glass has, and the composition may really crystallise or unmix.", "cells": 6, "density": {"method": "The volume that VASP's r²SCAN+rVV10 gave after the learned potential's quench.", "known_error": "It was about 4% under the measured density in 32 chalcogenide glasses and films.", "g_per_cm3": 5.71}, "thermal_conductivity": {"method": "Calculated by the harmonic theory of Allen and Feldman, in r²SCAN+rVV10 without spin, by our plane-wave PAW DFT code. That relaxed each cell's atoms again at its volume, to 0.003 eV/Å, and found its force constants by perturbation theory, at 420 eV and Γ. They were interpolated to 4×4×4 wavevectors. The long-ranged forces of the Born charges are left out in every cell, where the filled and empty levels at that k-point, which may be a defect's, lie within 0.5 eV, and the levels there are smeared by 0.05 eV. A mode's diffusivity sums its couplings to the others by the heat flux, and we gave that sum's delta function a Gaussian's standard deviation of 0.32 to 0.36 meV, which is four spacings of the lower half of the modes. The modes have Bose–Einstein statistics, and the structure is frozen at every temperature. Anharmonicity, the long free paths of sound waves, any electrons' heat and a film's interfaces are left out.", "known_error": "It usually reads low, and it failed its check on changes. For about 35 chalcogenide glasses and films at room temperature, it gave a median of about 0.75 of the measured value, and 0.6 to 1.15 for eight in ten. Most bulk selenides read about 0.7, as did Ge₂Sb₂Te₅, the best-measured film, while one laboratory's films and two Te-rich glasses mostly read high. It followed the changes among bulk Ge–Ga–Se glasses, but among like tellurides it did worse than assuming none. Other temperatures are unchecked, and many such glasses soften or crystallise below 600 K.", "numerical_tests": "In tests on about ten chalcogenide cells, another k-point moved the value at 300 K by up to 4%, and the recommended 500 eV by about 1% at most. Leaving out the Born charges' forces lowered it by 2 to 6%. VASP's force constants, with our own sum, gave 7% more in one cell. Twice the atoms moved GeSe₂'s by −1 ± 3%.", "cautions": ["Some of these results are doubtful; see the notes after them."], "at_300_k_w_per_m_k": 0.179, "its_standard_error_over_the_cells": 0.004, "by_cell_at_300_k_w_per_m_k": {"1": 0.168, "2": 0.175, "3": 0.183, "4": 0.174, "5": 0.179, "6": 0.196}, "thermal_diffusivity_at_300_k_mm2_per_s": 0.114, "by_temperature_w_per_m_k": {"100 K": 0.165, "150 K": 0.173, "200 K": 0.177, "250 K": 0.178, "300 K": 0.179, "400 K": 0.18, "500 K": 0.18, "600 K": 0.181}, "notes_on_the_results": {"cautions": ["In cell 4, some interpolated modes away from Γ are imaginary, and are left out."]}}, "minimum_thermal_conductivity": {"method": "Cahill and Pohl's formula, for comparison, with the speeds of sound from Voigt's averages of VASP's r²SCAN+rVV10 elastic constants. For those a learned potential proposed how the ions follow a strain.", "known_error": "It reads high. For about 35 chalcogenides, the value at 300 K was a median 1.3 times the measured one, and 1.1 to 2.1 for eight in ten. Such cells' Young's moduli average about 14% under the measured ones, so the speeds are probably a little low.", "longitudinal_and_transverse_speeds_km_per_s": [2.68, 1.32], "at_300_k_w_per_m_k": 0.33, "at_high_temperature_w_per_m_k": 0.34}, "thermodynamics": {"method": "Our harmonic sums over the same r²SCAN+rVV10 modes of our DFT code, at constant volume.", "known_error": "They weren't checked against measurements. They leave out anharmonicity, expansion, the glass transition and the configurational entropy.", "heat_capacity_j_per_g_k": {"100 K": 0.219, "150 K": 0.249, "200 K": 0.263, "250 K": 0.27, "300 K": 0.274, "400 K": 0.278, "500 K": 0.28, "600 K": 0.281}, "vibrational_entropy_at_300_k_j_per_k_and_mole_of_atoms": 45.4, "zero_point_energy_mev_per_atom": 21.8}, "vibrations": {"method": "Our sums over the same harmonic r²SCAN+rVV10 modes and Allen–Feldman diffusivities of our DFT code, with the cells pooled. A participation ratio is 1 where all atoms share a mode's energy equally.", "known_error": "They weren't checked against measurements. In four cells of various glasses, VASP's wavenumbers agreed within about 5 cm⁻¹ (root mean square). So small a cell describes the lowest band poorly, and overstates a localised mode's participation ratio.", "columns": ["per cent of the modes", "their mean diffusivity in mm²/s", "per cent of the conductivity at 300 K", "their mean participation ratio at Γ"], "by_wavenumber_per_cm": {"0 to 20": [2.5, 0.432, 9.8, 0.26], "20 to 40": [11.1, 0.236, 23.6, 0.38], "40 to 60": [14.0, 0.188, 23.7, 0.46], "60 to 80": [11.7, 0.153, 16.2, 0.47], "80 to 100": [9.7, 0.113, 9.8, 0.39], "100 to 120": [7.8, 0.079, 5.5, 0.3], "120 to 140": [8.1, 0.067, 4.8, 0.26], "140 to 160": [7.0, 0.045, 2.8, 0.21], "160 to 180": [6.1, 0.034, 1.8, 0.16], "180 to 200": [5.0, 0.019, 0.8, 0.11], "200 to 220": [4.6, 0.012, 0.5, 0.09], "220 to 240": [4.8, 0.011, 0.4, 0.07], "240 to 260": [5.1, 0.008, 0.3, 0.07], "260 to 280": [2.1, 0.003, 0.1, 0.04], "280 to 300": [0.3, 0.001, 0.0, 0.02], "300 to 320": [0.1, 0.0, 0.0, 0.02]}}, "run_times": ["r²SCAN+rVV10 relaxation, perturbation theory and Allen–Feldman sums in our DFT code, 6 runs (97 to 103 atoms): 2,528 to 4,521 s each on 16 vCPUs (AMD EPYC)."]}